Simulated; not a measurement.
{"formula": "Y5Bi", "space_group": "Cmmm", "property": "magnetic ground state among collinear orders", "method": {"name": "r²SCAN", "program": "dft", "known_error": "On metals with no moment on V to Ni or in an f shell in our tests, it told rightly whether a magnet has a net moment or is an antiferromagnet in 4 of 7, gave moments to 7 of 18 that have no magnetic order, and made weak magnets' moments several times too large. Its competing phases and elements may have used any of our builds. Put on one zero, their energies agreed within 0.13 meV per atom in nine of ten, but about one magnetic run in fifty ended in another state."}, "notes": ["The moments are spins alone, and a site's is that within a sphere whose radius is about 0.4 of its atom's shortest bond.", "A label such as Y1 counts that element's sites, in the structure's order.", "The values with spin–orbit coupling rest on a further run, with no atom moved and the spins started along c. All the others leave it out.", "The polarisation is averaged over about 0.1 eV.", "r²SCAN can give a metal moments that are too large, or that the real one lacks, and can choose the wrong order."], "caution": "Some of these results are doubtful; see the notes after them.", "structure": {"cell": {"a": 4.859, "b": 15.384, "c": 4.986}, "sites": [["Y", "2a", 0, 0, 0], ["Y", "4i", 0, 0.3278, 0], ["Y", "4j", 0, 0.1613, 0.5], ["Bi", "2c", 0.5, 0, 0.5]], "relaxed_in": "r²SCAN", "starting_structure": "a calculated one from the Alexandria database"}, "values": {"magnetic_order": "ferromagnetic", "kind_of_order_is_decided_in_this_method": true, "net_moment_μB_per_formula_unit": 0.73, "magnetisation_T": 0.045, "site_moments_μB": {"Y1": 0.62, "Y2": -0.11, "Bi": -0.04}, "spin_polarisation_at_fermi_level_percent": 28, "with_spin_orbit": {"sizes_of_spin_moments_μB": {"Y": {"from": 0.04, "to": 0.65}}, "net_spin_moment_μB_per_formula_unit": 0.95}, "without_it_on_the_same_k_points": {"sizes_of_spin_moments_μB": {"Y": {"from": 0.05, "to": 0.64}}, "net_spin_moment_μB_per_formula_unit": 0.96}, "list_of_orders": [{"order": "parallel spins", "energy_meV_per_magnetic_atom": 0}, {"order": "spins opposed in all of the Y2–Y2 pairs at 3.41 Å, all of the Y3–Y3 pairs at 3.65 Å, none of the Y1–Y1 pairs at 4.86 Å and none at 4.99 Å", "energy_meV_per_magnetic_atom": 23}, {"order": "spins opposed in all of the Y2–Y2 pairs at 3.41 Å, all of the Y3–Y3 pairs at 3.65 Å, none of the Y1–Y1 pairs at 4.86 Å and none at 4.99 Å (0.2 to 0.5 μB on Y)", "energy_meV_per_magnetic_atom": 53}]}, "ground_state": {"method": "r²SCAN", "program": "dft", "energy_above_hull_meV_per_atom": 130}, "notes_on_the_results": {"notes": ["By their coarse meshes of k-points, the list's energies can be several meV off.", "This is the lowest state found from eight collinear starts. The list's distances and energies, per magnetic atom, are from rougher runs with fewer k-points, on the structure relaxed from parallel spins. With the two compared states relaxed and with the full k-points, the best other state of short period lies 26 meV per magnetic atom higher. An order that turns over less often, as with two layers up and two down, or unevenly, as with one spin in four, lies closer to parallel spins, at +12.2 meV per magnetic atom with the full k-points, but isn't counted as the best other state. The list leaves out further states, from +110 up. The atoms that count as magnetic here are 1/5 of the Y.", "The best other state, which lay at +53 meV per magnetic atom in the rougher runs, has relaxed into a structure that differs from the ground state's by a strain of up to 2.4% and shifts of up to 0.06 Å. A start with parallel spins that is relaxed from there reaches no clearly lower form."]}}